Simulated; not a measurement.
{"formula": "Y4RhPt3", "space_group": "Pmm2", "property": "orbital make-up of the electronic states", "method": {"name": "r²SCAN, with Löwdin's projections of the states", "program": "our DFT code", "known_error": "In our tests on 61 crystals, our DFT code and VASP agreed within 0.05 eV on a centre and 1 point on a share nine times in ten, but another choice of orbitals often changes a share by 10 to 60% of itself, and typically moves a centre by 0.1 eV, or by 0.3 for an early metal's d and 0.7 for a metal's p."}, "notes": ["Our DFT code projects the states on free atoms' orbitals, made orthogonal by Löwdin's method, and our own script averages over energy, so counts and shares are approximate.", "A shell's centre is the mean energy of the middle 80% of its filled states, over all its element's atoms, and its marks are the means around their 10% and 90% points. Its count includes its share of the bonds, so a formally empty shell has one too.", "Energies are from the Fermi level, and states are counted down to −12 eV, or −17 for Y 4d. A shell may have gaps between its marks, so its centre is a mean and needn't be a level. Weight in a distant band can pull a mark far out, and the centre too.", "Densities of states are of both spins, and are converged to about 5%, except beside narrow peaks and in dips. Those at the Fermi level are averaged over about 0.1 eV, so beside a steep edge they take in its tail.", "The rest of the states lies in shells that aren't named, such as most elements' outer s, or in no orbital, as between the atoms. Most metals' empty p shells aren't projected on, so their neighbours' counts and shares take in part of that weight.", "The d shell of Y is wide enough to take in part of the neighbours' states, so its weight in the filled states and at the Fermi level can be too high.", "These states are calculated without spin–orbit coupling, which would split Pt 5d."], "values": {"filled_shells": {"Y 4d": {"electrons_per_atom": 1.9, "centre_eV": -2.65, "lower_mark_eV": -4.7, "upper_mark_eV": -0.3}, "Rh 4d": {"electrons_per_atom": 8.5, "centre_eV": -2.14, "lower_mark_eV": -3.8, "upper_mark_eV": -1.3}, "Pt 5d": {"electrons_per_atom": 9.0, "centre_eV": -3.48, "lower_mark_eV": -4.5, "upper_mark_eV": -2.1}}, "states_at_the_fermi_level_per_eV_per_atom": 0.7, "mean_states_per_eV_per_atom_in_ranges_from_the_fermi_level": {"−1.5 to 0 eV": 0.44, "−0.3 to 0 eV": 0.58, "0 to 0.3 eV": 0.71, "0 to 1.5 eV": 0.71}, "shares_at_the_fermi_level_percent": {"Y 4d": 59, "Pt 5d": 8, "Rh 4d": 6, "the rest": 27}, "states_at_the_fermi_level_per_eV_per_atom_of_its_element": {"Y 4d": 0.84, "Rh 4d": 0.31, "Pt 5d": 0.15}}, "structure": {"cell": {"a": 3.788, "b": 4.374, "c": 10.559}, "sites": [["Y", "1a", 0, 0, 0], ["Y", "1b", 0, 0.5, 0.2845], ["Y", "1c", 0.5, 0, 0.5091], ["Y", "1d", 0.5, 0.5, 0.7826], ["Rh", "1a", 0, 0, 0.7341], ["Pt", "1b", 0, 0.5, 0.5602], ["Pt", "1c", 0.5, 0, 0.2313], ["Pt", "1d", 0.5, 0.5, 0.0587]], "relaxed_in": "r²SCAN", "starting_structure": "a calculated one from the Alexandria database"}, "ground_state": {"method": "r²SCAN", "program": "our DFT code", "energy_above_hull_meV_per_atom": 21, "magnetic_order": "none"}, "notes_on_the_results": {"notes": ["Within 1.5 eV of the Fermi level the density of states, per eV and atom and averaged over about 0.1 eV, is highest (1.24) at the lower end of that range. Within 1.5 eV of the Fermi level it is lowest (0.19) at −1.05 eV."]}, "run_times": {"this_property": ["Our DFT code, r²SCAN single point with density of states (8 atoms, 288 k-points, 1,785-point k-mesh for the density of states): 39 s on 16 vCPUs (AMD EPYC)."]}}